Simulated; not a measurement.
{"formula": "ZnSiO3", "space_group": "C2/c", "property": "point defect", "of": {"defect": "interstitial Zn"}, "method": {"name": "HSE06 supercell at one k-point, with the atoms held where r²SCAN left them after a search in PBEsol, and corrected for its size", "program": "VASP 6.6.1, with our DFT code for the band gap and the permittivities, and pydefect 0.10.1 for the correction", "known_error": "This sort of defect wasn't checked systematically, but donors' levels deeper than 0.1 eV were 0.3 eV from measured ones on average, and anion vacancies' 0.5 eV."}, "notes": ["Charges from +2 to 0 were calculated, in a supercell of 80 atoms whose images lie 9.8 Å apart. There, at one mean-value k-point, away from Γ, VASP relaxed seven defect structures with PBEsol, and then, with r²SCAN, the best at each charge that the defect held. A relaxation stops, often at its first step in the second functional, once it is predicted to gain under 4 meV more in the first or 8 meV in the second, and that gain is counted. One that runs out of steps may have up to 50 meV left. The size correction (after Kumagai and Oba) uses a static permittivity of 6.1 to 9.9 by axis.", "Only its likeliest places were calculated, so a lower one may have been missed. Only the nearest neighbours are listed, so longer bonds may be left out.", "The remaining notes are on the crystal's structure and ground state.", "The measured crystal that matches it was made under high pressure, and may be only metastable at normal pressure.", "The gap in r²SCAN is typically 20 to 30% too narrow, by our tests."], "caution": "Some of these results are doubtful; see the notes after them.", "structure": {"cell": {"a": 9.8, "b": 9.204, "c": 5.294, "beta": 111.72}, "sites": [["Zn", "4e", 0, 0.109, 0.25], ["Zn", "4e", 0, 0.766, 0.25], ["Si", "8f", 0.1976, 0.4154, 0.2334], ["O", "8f", 0.1207, 0.2606, 0.1253], ["O", "8f", 0.1231, 0.0865, 0.644], ["O", "8f", 0.1448, 0.4735, 0.4737]], "relaxed_in": "r²SCAN", "starting_structure": "a measured one from the Crystallography Open Database"}, "values": {"host_band_gap_eV": 5.54, "stable_charges": [2, 0], "further_charges_may_be_stable": true, "transition_levels": [{"charges": "+2/0", "above_valence_band_eV": 4.6, "below_conduction_band_eV": 0.94}]}, "ground_state": {"method": "r²SCAN", "program": "our DFT code", "energy_above_hull_meV_per_atom": 28, "magnetic_order": "none"}, "notes_on_the_results": {"notes": ["VASP then ran HSE06 on three of the defect's structures and on the perfect cell, with the atoms held. Those are the states that were stable in r²SCAN or might become so, and the hybrid hasn't tested any other charge. The valence-band top is the perfect cell's highest level, moved by r²SCAN's step from its k-point to the true top, and the gap of 5.5 eV is HSE06's by our DFT code.", "As the Fermi level rises through the gap, the defect's charge goes from +2 to 0. (+2/0) lies 4.60 eV above the valence-band top and 0.94 eV below the conduction-band bottom. It takes more than one electron at once (negative U), and there the charge +1 lies 0.12 eV higher. No negative state was found to be stable in the gap.", "Counting from the valence-band top, the study from r²SCAN's energies, in the same gap, has (+2/0) at 4.49 eV.", "At a charge of +2, it has 5 O at 1.98 to 2.24 Å, and one Zn atom has moved 1.4 Å away from it. At a charge of 0, it has 2 O at 2.00 to 2.41 Å and 1 Zn at 2.43 Å, and one O atom has moved 0.9 Å away from it.", "No run was made at a negative charge, since the search stops where PBEsol shows no level of the defect's own for more electrons, so such a state isn't ruled out.", "HSE06 often makes so wide a gap too narrow, by a few tenths of an eV or, in the widest, by over 2 eV, so levels may lie further from one edge or both than is given, and one just inside the true gap may be missed."]}, "run_times": {"this_property": ["Our DFT code, r²SCAN single point (20 atoms, 45 k-points): 14 s on 4 vCPUs (Intel Xeon Platinum 8259CL).", "Our DFT code, HSE06 single point with band energies (20 atoms, 24 k-points, bands at 1 k-point): 40 s on 16 vCPUs (AMD EPYC).", "Our DFT code, r²SCAN single point with band energies (20 atoms, 90 k-points, bands at 4 k-points): 15 s on 4 vCPUs (AMD EPYC).", "Our DFT code, r²SCAN DFPT Γ-point phonons, permittivity and Born charges with their ground state (20 atoms, 45 k-points, further k-points of its own for the field's response): 4 s on one H100 GPU.", "pydefect, finite-size charge corrections, 9 runs: 2 to 3 s each on 4 vCPUs (AMD EPYC), summing to 21 s.", "Its runs, timed or not, include those on the perfect crystal, and the semilocal search for the defect's structures."]}}